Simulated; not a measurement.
{"formula": "Zr2SbSe6", "space_group": "C2/m", "property": "optical response and colour of a metal", "method": {"name": "r²SCAN+rVV10", "program": "dft", "known_error": "In our tests on 21 metals, its reflectance near 633 nm missed the measured one by 4 percentage points in the median, but by 19 to 28 in copper, TiN and AuAl₂, and in an earlier test by 38 in VN."}, "notes": ["The spectrum is that of independent particles, without local fields or spin–orbit coupling. The free electrons' damping isn't calculated, but taken as 0.1 eV. The transitions between bands are smeared by 0.1 eV, and their lifetimes, which would smooth peaks and dips, are left out.", "A reflectance is a flat surface's at normal incidence, and the colour is that of its mirror reflection in daylight. They and ε are means over polarisations. The film is free-standing and has that mean ε, and the sunlight is AM1.5G. The sphere is far smaller than the wavelength, and a value for a range is a mean over photon energy. The dip is the lowest clear local minimum from 390 to 750 nm, and its place is only rough.", "Local fields would change ε most for light polarised perpendicular to its layers.", "The lowest plasmon is taken as the first energy at which ε₁ rises through zero with an ε₂ under 2, or under 5 if that zero is sharp. The strongest peak of energy loss can lie far higher. Over 8 eV ε₁ often grazes zero, so the plasmon can be many eV wide, and another zero could have counted. Its energy hasn't been tested against measurement."], "structure": {"cell": {"a": 17.107, "b": 3.771, "c": 7.628, "beta": 103.11}, "sites": [["Zr", "4i", 0.3294, 0, 0.6618], ["Sb", "2a", 0, 0, 0], ["Se", "4i", 0.166, 0, 0.0857], ["Se", "4i", 0.1691, 0, 0.5911], ["Se", "4i", 0.494, 0, 0.7347]], "relaxed_in": "r²SCAN+rVV10", "starting_structure": "a calculated one from the Alexandria database"}, "values": {"unscreened_plasma_energy_of_free_electrons_eV": 1.64, "least_unscreened_plasma_energy_over_polarisations_eV": 0.79, "polarisation_of_plasmon_and_onset": "in the direction in which the crystal conducts best", "lowest_plasmon_eV": 18.23, "interband_onset_eV": null, "reflectance_percent": {"450 nm": 34, "550 nm": 30, "633 nm": 32, "650 nm": 32}, "permittivity_at_633_nm": {"ε1": 5.2, "ε2": 7.2}, "dip_in_reflectance": {"wavelength_nm": 570, "reflectance_percent": 29}, "interband_ε2": {"0.5 eV": 3.0, "0.75 eV": 5.2, "1 eV": 5.3, "1.25 eV": 8.1, "1.5 eV": 11, "2 eV": 6.3, "3 eV": 7.9, "5 eV": 14}, "colour_CIELAB": {"L*": 62, "a*": 1, "b*": -4, "C*": 4}, "sunlight_absorbed_by_an_opaque_piece_percent": 66, "daylight_through_a_10_nm_film_percent": 54, "width_of_hyperbolic_range_eV": 0.05, "absorption_of_a_small_sphere_in_water_um2_per_um3": {"400 to 700 nm": 11, "700 to 1350 nm": 4.0}, "mean_interband_ε2_from_800_to_2500_nm": 6.7}, "ground_state": {"method": "r²SCAN+rVV10", "program": "dft", "energy_above_hull_meV_per_atom": 56, "magnetic_order": "none"}, "notes_on_the_results": {"notes": ["The free electrons' plasma energy is 1.64 eV (2.0 at 51° from c, 1.9 along b and 0.8 at 38° from a). The plasmon is given for light polarised in the direction in which the crystal conducts best. That polarisation's ε₁ first rises through zero at 0.40 eV, but with an ε₂ of 9.2 that is too damped to count as a plasmon. The lowest zero that is sharp, or has little loss, is the plasmon at 18.23 eV.", "Up to 8 eV, the mean ε₂ of the transitions between bands has local peaks of 11 at 1.4 eV, 8.6 at 2.8 eV and 15 at 5.1 eV. For light polarised in the direction in which the crystal conducts best, the ε₂ of the transitions between bands is already over 1 at 0.3 eV, the lowest energy that is looked at, so no onset is given. A clear window, in which it stays under 1 just above the plasmon, is looked for only where the plasmon lies under 5 eV.", "At 633 nm, by axis, ε is 2.0 + 15i along b, 4.5 + 4.7i at 51° from c and 9.0 + 2.1i at 38° from a. Depending on the polarisation, the reflectance runs from 23 to 46%, a contrast of 23 points.", "Between 0.5 and 5 eV, a small sphere of it in water absorbs with its most prominent peak at 3.15 eV, where its cross-section for each volume is 19 μm² per μm³ and ε is 2.3 + 6.8i for the polarisation that absorbs most. By 5 eV that cross-section has risen further, to 30. The sphere's plasmon needs ε₁ near −3.5 and a small ε₂.", "From 0.3 eV, the lowest energy that is looked at, to 0.35 eV the crystal is hyperbolic: ε₁ is negative for one polarisation and positive for another, and in both larger in size than ε₂. The loss matters least at 0.30 eV, where ε is −18 + 13i along b and 4.0 + 2.6i at 38° from a. Its upper end is set by the negative ε₁, and just beyond it ε is −8.3 + 8.9i along b."]}, "run_times": {"this_property": ["r²SCAN+rVV10 single point with independent-particle optics (9 atoms, 288 k-points, 144-point k-mesh for the optics, 144 bands, k·p interpolation between the k-points): 35 s on 16 vCPUs (AMD EPYC)."]}}